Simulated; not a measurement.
{"material": "amorphous Zn₃₀Ga₂₉In₂₂Zr₁₉ oxide", "nominal_atomic_percent": {"Ga": 11.86, "In": 9.0, "O": 59.1, "Zn": 12.27, "Zr": 7.77}, "how_its_cells_were_made": "The learned potential PET-MAD-S 1.6 cooled 6 melts of about 99 atoms (starting temperature 3400 to 4000 K) at 74 to 87 K/ps, with its pressure corrected to DFT's, to 45% of their starting temperature, and then to 300 K in a few ps. VASP, in r²SCAN+rVV10 without spin, then relaxed each glass's atoms and volume at 0 K. Springs kept the hot anions from pairing. So fast a quench leaves more disorder than a real glass has, and the composition may really crystallise or unmix.", "cell": "Number 6 of 6. One cell's values scatter about the glass's.", "atoms_in_the_cell": {"Ga": 12, "In": 10, "O": 60, "Zn": 13, "Zr": 7}, "structure": {"method": "A learned potential's quench, last relaxed in r²SCAN+rVV10 by our DFT code.", "cubic_cell_side_angstrom": 10.778, "positions_angstrom": {"Ga": [[0.08, 2.62, 7.71], [10.56, 1.4, 1.24], [1.47, 4.47, 1.97], [0.44, 8.23, 9.77], [9.89, 0.21, 9.27], [4.46, 3.05, 3.11], [3.28, 5.59, 9.88], [3.02, 2.33, 6.12], [6.85, 10.0, 9.78], [5.93, 7.18, 10.66], [8.02, 0.15, 1.98], [4.93, 0.34, 1.1]], "In": [[3.17, 7.87, 7.92], [0.46, 8.29, 6.06], [5.21, 2.21, 8.88], [1.99, 0.24, 8.03], [8.37, 8.08, 8.08], [0.1, 5.37, 9.79], [3.04, 9.55, 4.65], [8.36, 8.61, 4.55], [3.05, 7.56, 1.84], [7.64, 4.42, 9.0]], "O": [[10.71, 5.54, 1.89], [9.8, 10.5, 1.69], [8.96, 3.31, 7.5], [0.27, 4.99, 5.07], [4.1, 1.23, 10.47], [9.87, 7.15, 10.48], [0.33, 2.82, 2.41], [5.29, 4.55, 2.4], [4.13, 8.02, 3.6], [10.49, 8.09, 8.01], [6.1, 3.09, 4.49], [6.22, 3.56, 7.55], [1.9, 9.73, 6.42], [6.72, 10.74, 0.65], [0.32, 4.57, 7.84], [6.69, 2.92, 10.26], [5.25, 1.51, 2.43], [1.2, 1.92, 6.27], [2.2, 6.88, 6.29], [1.35, 8.55, 1.09], [8.52, 1.92, 2.08], [1.6, 0.97, 0.88], [1.48, 2.12, 8.98], [6.99, 7.66, 1.35], [9.24, 2.27, 4.92], [7.15, 10.02, 3.33], [2.43, 5.78, 2.93], [9.51, 7.79, 2.76], [6.94, 0.8, 5.88], [4.48, 8.64, 6.46], [9.17, 4.51, 10.6], [6.86, 5.61, 10.61], [10.19, 0.82, 7.59], [3.18, 9.6, 9.06], [7.93, 4.7, 5.39], [6.17, 0.36, 8.54], [7.18, 8.83, 6.46], [4.08, 9.52, 1.26], [1.31, 8.01, 4.03], [1.66, 10.62, 3.44], [10.08, 9.82, 4.76], [3.16, 3.94, 6.94], [2.91, 3.15, 1.87], [0.66, 10.06, 9.67], [9.77, 1.67, 10.37], [4.2, 6.63, 0.39], [6.84, 7.2, 4.11], [1.77, 6.85, 9.44], [3.19, 2.54, 4.33], [4.61, 0.03, 4.97], [6.35, 8.3, 9.28], [8.36, 6.04, 7.95], [8.18, 4.86, 2.64], [9.49, 7.17, 5.67], [3.94, 1.2, 7.33], [8.6, 9.73, 9.4], [4.12, 3.85, 9.98], [5.0, 5.72, 5.33], [1.76, 4.54, 0.0], [4.32, 6.2, 8.46]], "Zn": [[5.92, 8.44, 2.77], [4.81, 4.88, 7.1], [3.27, 6.41, 4.62], [1.93, 1.69, 3.08], [10.41, 0.8, 5.53], [2.45, 10.02, 0.11], [8.35, 2.81, 0.4], [6.09, 0.86, 4.06], [0.29, 6.32, 3.64], [9.36, 3.33, 3.28], [1.71, 5.01, 6.44], [5.62, 4.23, 0.54], [5.82, 7.46, 5.79]], "Zr": [[8.76, 6.32, 1.29], [6.56, 5.11, 3.91], [7.57, 2.69, 5.99], [0.27, 9.25, 2.74], [2.55, 2.52, 10.66], [5.54, 10.38, 6.74], [9.53, 5.27, 6.4]]}}, "density": {"method": "The volume that VASP's r²SCAN+rVV10 gave after the learned potential's quench.", "known_error": "It was 4% from the measured density (root mean square) in 45 oxide glasses and dense films.", "g_per_cm3": 5.88}, "thermal_conductivity": {"method": "Calculated by the harmonic theory of Allen and Feldman, in r²SCAN+rVV10 without spin, by our plane-wave PAW DFT code. That relaxed the cell's atoms again at its volume, to 0.003 eV/Å, and found its force constants by perturbation theory, at 500 eV and Γ. They were interpolated to 4×4×4 wavevectors, with the long-ranged forces of the Born charges. A mode's diffusivity sums its couplings to the others by the heat flux, and we gave that sum's delta function a Gaussian's standard deviation of 0.99 meV, which is four spacings of the lower half of the modes. The modes have Bose–Einstein statistics, and the structure is frozen at every temperature. Anharmonicity, the long free paths of sound waves, any electrons' heat and a film's interfaces are left out.", "known_error": "It usually reads low, and it failed its check on films. For about 55 bulk oxide glasses at room temperature, it gave a median 0.8 of the measured value, and 0.65 to 1.1 for eight in ten. About a quarter of those were measured as diffusivities, which we multiplied by our own heat capacities. For 19 oxide and nitride films the median was 0.8 too, but that range was 0.5 to 1.6, and it predicted the changes between one laboratory's films no better than assuming none. In–Zn and In–Ga–Zn oxides read 0.45 to 0.75, and no oxide of Hf or Zr could be checked. Other temperatures are nearly unchecked, and the cold values can be much lower still, as Si₃N₄'s was at 100 K.", "at_300_k_w_per_m_k": 0.889, "along_x_y_and_z_at_300_k_w_per_m_k": [0.889, 0.932, 0.846], "by_temperature_w_per_m_k": {"100 K": 0.498, "150 K": 0.658, "200 K": 0.766, "250 K": 0.839, "300 K": 0.889, "400 K": 0.95, "500 K": 0.983, "600 K": 1.0}}, "dielectric_response": {"method": "Perturbation theory in r²SCAN+rVV10 by our DFT code, on a shifted 2×2×2 mesh, with the ions' part from the harmonic modes at Γ. One soft mode can dominate that part in a cell.", "known_error": "These weren't themselves checked against measurements. In 356 oxide cells both constants were a median 2% above those of a method in VASP, whose static constant erred by about 25% against measured oxides. That one was 1.6 to 1.8 times too high for five of nine films with much La or Zr, and only 0.4 to 0.6 of the four highest measured constants, those of Nb₂O₅, SrTa₂O₆, LaLuO₃ and a bismuth borate.", "electronic_dielectric_constant": 4.16, "static_dielectric_constant": 19.9, "mean_born_charges_e": {"Ga": 3.02, "In": 3.27, "O": -2.21, "Zn": 2.18, "Zr": 5.07}}, "run_times": ["r²SCAN+rVV10 relaxation, perturbation theory with a field and Allen–Feldman sums in our DFT code (102 atoms): 581 s on 16 vCPUs (AMD EPYC)."]}